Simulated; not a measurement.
{"formula": "YMg14Zr", "space_group": "Pm", "property": "relaxed structure and formation energy", "method": {"name": "r²SCAN", "program": "dft", "known_error": "On alloys and other crystals with few anions or none in our tests, it missed measured formation enthalpies by 0.05 eV per atom and volumes by 1.5% on average. Its competing phases and elements may have used any of our builds. Put on one zero, their energies agreed within 0.13 meV per atom in nine of ten, but about one magnetic run in fifty ended in another state."}, "notes": ["A learned potential took the relaxation's first steps, and DFT finished it. No distortion of lower symmetry was looked for, except any that an order of spins or orbitals brings, so the crystal may be unstable against one.", "The hull is built from a list of measured and predicted phases of these elements, in the same method. Most of those were relaxed by a learned potential and then loosely by DFT, which in a few left the potential's cell as it was.", "In our tests the cohesive energies of 22 transition metals missed by 0.4 eV per atom on average, and a compound carries its elements' errors in proportion.", "The states at the Fermi level are averaged over about 0.1 eV.", "A label such as Mg1 counts that element's sites, in the structure's order.", "The formation energy is relative to hcp Y (ferromagnetic in r²SCAN, unlike the real metal; the moments lower that metal by about 40 meV per Y atom), hcp Mg and ω-Zr (lower in r²SCAN than its usual form).", "r²SCAN can give a metal moments that are too large, or that the real one lacks, and can choose the wrong order."], "values": {"formation_energy_eV_per_atom": 0.006, "energy_above_hull_meV_per_atom": 34, "cohesive_energy_eV_per_atom": 2.1, "band_gap_eV": 0.0, "states_at_fermi_level_per_eV_per_atom": 0.4, "unenhanced_sommerfeld_coefficient_mJ_per_K2_per_mol_of_atoms": 0.95, "density_g_per_cm3": 2.32, "volume_Å3_per_atom": 23.32, "magnetic_order": "antiferromagnetic", "kind_of_order_is_decided_in_this_method": true, "net_moment_μB_per_formula_unit": 0.0, "dimensions_of_bonding": 3, "is_polar": true, "nearest_neighbours_Å": {"Mg–Mg": 3.01, "Mg–Zr": 3.12, "Y–Zr": 3.14}, "neighbours": {"Y": "2 Zr at 3.14 Å and 11 Mg at 3.20 to 3.36 Å", "Mg1": "8 Mg at 3.01 to 3.24 Å, 1 Zr at 3.20 Å and 2 Y at 3.20 and 3.27 Å", "Mg2": "8 Mg at 3.04 to 3.24 Å, 2 Zr at 3.12 and 3.30 Å and 1 Y at 3.31 Å", "Mg3 and Mg4": "11 Mg at 3.01 to 3.27 Å", "Mg5 and Mg6": "13 Mg at 3.13 to 3.35 Å", "Mg7, Mg8, Mg9 and Mg10": "10 Mg at 3.01 to 3.35 Å, 1 Zr at 3.27 to 3.35 Å and 1 Y at 3.31 to 3.36 Å [anticuboctahedron]", "Zr": "11 Mg at 3.12 to 3.35 Å and 2 Y at 3.14 Å"}, "lowest_mixture_of_other_formulas": [{"formula": "Mg", "share_of_atoms": 0.594}, {"formula": "Y2Mg7", "space_group": "Cmcm", "share_of_atoms": 0.281, "formation_energy_eV_per_atom": -0.092, "structure_is_by_analogy": true}, {"formula": "MgZr", "space_group": "P4/nmm", "share_of_atoms": 0.125, "formation_energy_eV_per_atom": -0.023, "structure_is_from": "OQMD"}], "energy_above_that_mixture_meV_per_atom": 34}, "structure": {"cell": {"a": 6.201, "b": 9.87, "c": 6.275, "beta": 103.71}, "sites": [["Y", "1a", 0, 0, 0], ["Mg", "1a", 0.469, 0, 0.8469], ["Mg", "1a", 0.4817, 0, 0.3661], ["Mg", "1b", 0.453, 0.5, 0.1134], ["Mg", "1b", 0.4588, 0.5, 0.6123], ["Mg", "1b", 0.9253, 0.5, 0.9779], ["Mg", "1b", 0.9269, 0.5, 0.4777], ["Mg", "2c", 0.2201, 0.2653, 0.3106], ["Mg", "2c", 0.225, 0.2663, 0.8031], ["Mg", "2c", 0.704, 0.2356, 0.1747], ["Mg", "2c", 0.7125, 0.2374, 0.6696], ["Zr", "1a", 0.9988, 0, 0.4997]], "relaxed_in": "r²SCAN", "before_relaxation": {"source": "a calculated one from the Alexandria database", "space_group": "Amm2", "cell": {"a": 10.415, "b": 6.34, "c": 11.434}, "sites": [["Y", "2a", 0, 0, 0], ["Mg", "2b", 0.5, 0, 0.0033], ["Mg", "2b", 0.5, 0, 0.5035], ["Mg", "4c", 0.2439, 0, 0.3457], ["Mg", "4c", 0.2552, 0, 0.8383], ["Mg", "4d", 0, 0.2476, 0.252], ["Mg", "4e", 0.5, 0.2476, 0.2541], ["Mg", "8f", 0.2527, 0.2471, 0.5923], ["Zr", "2a", 0, 0, 0.5105]]}}, "notes_on_the_results": {"notes": ["The crystal's relaxation began in space group Amm2 with 16 atoms in the primitive cell, and didn't keep that symmetry.", "Another structure of this formula, one from the Materials Project in space group Amm2, lies 24 meV per atom above the crystal."]}, "run_times": {"relaxation_and_ground_state": ["The learned potential PET-MAD, first guess at the structure, which DFT may not use (16 atoms): 12 s on 4 vCPUs (AMD EPYC).", "r²SCAN single point, 2 runs (16 atoms): 34 s (108 k-points, light settings) and 44 s (24 k-points, spin-polarised) on 4 vCPUs (Intel Xeon).", "r²SCAN single point, 26 runs (spin-polarised): from 12 s (16 atoms, 108 k-points, light settings) to 2.7 min (32 atoms, 128 k-points) on 16 vCPUs, summing to 28 min.", "r²SCAN relaxation, 11 runs (spin-polarised): from 71 s (32 atoms, 48 k-points, 7 steps) to 6.9 min (32 atoms, 54 k-points, 15 steps) on 16 vCPUs, summing to 39 min.", "r²SCAN single point with band energies (32 atoms, 128 k-points, bands at 110 k-points, spin-polarised): 4.0 min on 16 vCPUs (Intel Xeon).", "Together these used 19 vCPU-hours."]}}